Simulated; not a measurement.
{"formula": "MgGeO3", "space_group": "C2/c", "property": "spin–orbit splittings at the band edges", "method": {"name": "r²SCAN with spin–orbit coupling", "program": "dft", "known_error": "In our tests on 11 semiconductors with no atom heavier than tellurium, r²SCAN's split-off energies were typically 5% under the measured ones (in Carrier and Wei, arXiv:cond-mat/0403409), while its gaps are usually too narrow, and its spin splittings have had only one test against measurement (Sakano et al., arXiv:1205.3005)."}, "notes": ["The bands, and so the gap, were made self-consistent with spin–orbit coupling, with no atom moved.", "The crystal has an inversion, which with time reversal keeps every level twofold, so no band's spins are split.", "Coordinates of k are in the reciprocal axes of the conventional cell.", "The remaining notes are on the crystal's structure and ground state.", "The gap in r²SCAN is typically 20 to 30% too narrow, by our tests."], "structure": {"cell": {"a": 9.603, "b": 8.932, "c": 5.162, "beta": 100.84}, "sites": [["Mg", "4e", 0, 0.0925, 0.25], ["Mg", "4e", 0, 0.7304, 0.25], ["Ge", "8f", 0.1997, 0.4052, 0.29], ["O", "8f", 0.116, 0.0904, 0.6309], ["O", "8f", 0.1172, 0.2566, 0.1182], ["O", "8f", 0.1389, 0.4302, 0.5982]], "relaxed_in": "r²SCAN", "starting_structure": "a measured one from the Crystallography Open Database"}, "values": {"r²SCAN_gap_without_the_coupling_eV": 3.45, "r²SCAN_gap_with_the_coupling_eV": 3.45, "valence_top_at": "zone-boundary point k = (1, 0, 0)", "conduction_bottom_at": "Γ", "valence_spin_splitting_meV": 0, "valence_spin_splitting_coefficient_α_eV_Å": 0, "conduction_spin_splitting_meV": 0, "conduction_spin_splitting_coefficient_α_eV_Å": 0}, "measured": ["Measured on MgGeO3 (Pbca): optical gap 5.68 eV (polycrystal, 295 K, diffuse reflectance)."], "ground_state": {"method": "r²SCAN", "program": "dft", "energy_above_hull_meV_per_atom": 0, "magnetic_order": "none"}, "notes_on_the_results": {"notes": ["Without the coupling, neither edge is a threefold level that lies clear of the other bands, so no split-off energy is given."]}, "run_times": {"this_property": ["r²SCAN+SOC single point with band energies (20 atoms, 48 k-points, with a search for the band edges): 4.0 min on 16 vCPUs (AMD EPYC)."]}}